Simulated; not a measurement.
{"formula": "NiAuZn", "space_group": "I4mm", "property": "optical response and colour of a metal", "method": {"name": "r²SCAN", "program": "dft", "known_error": "In our tests on 21 metals, its reflectance near 633 nm missed the measured one by 4 percentage points in the median, but by 19 to 28 in copper, TiN and AuAl₂, and in an earlier test by 38 in VN."}, "notes": ["The spectrum is that of independent particles, without local fields or spin–orbit coupling. The free electrons' damping isn't calculated, but taken as 0.1 eV. The transitions between bands are smeared by 0.1 eV, and their lifetimes, which would smooth peaks and dips, are left out.", "A reflectance is a flat surface's at normal incidence, and the colour is that of its mirror reflection in daylight. They and ε are means over polarisations. The film is free-standing and has that mean ε, and the sunlight is AM1.5G. The sphere is far smaller than the wavelength, and a value for a range is a mean over photon energy.", "r²SCAN puts the filled d bands of Au too high, so any transitions from them begin too low, in a true metal by some tenths of an eV.", "The lowest plasmon is taken as the first energy at which ε₁ rises through zero with an ε₂ under 2, or under 5 if that zero is sharp."], "structure": {"cell": {"a": 2.819, "c": 10.35}, "sites": [["Ni", "2a", 0, 0, 0], ["Au", "2a", 0, 0, 0.3249], ["Zn", "2a", 0, 0, 0.6403]], "relaxed_in": "r²SCAN", "starting_structure": "a calculated one from the Alexandria database"}, "values": {"unscreened_plasma_energy_of_free_electrons_eV": 6.4, "least_unscreened_plasma_energy_over_polarisations_eV": 6.08, "polarisation_of_plasmon_and_onset": "along c", "lowest_plasmon_eV": null, "interband_onset_eV": null, "reflectance_percent": {"450 nm": 49, "550 nm": 53, "633 nm": 60, "650 nm": 61}, "permittivity_at_633_nm": {"ε1": -7.0, "ε2": 13}, "interband_ε2": {"0.5 eV": 71, "0.75 eV": 40, "1 eV": 28, "1.25 eV": 21, "1.5 eV": 15, "2 eV": 12, "3 eV": 12, "5 eV": 7.9}, "plasmonic_quality_−ε1/ε2_at_633_nm": 0.53, "colour_CIELAB": {"L*": 79, "a*": 3, "b*": 5, "C*": 6}, "sunlight_absorbed_by_an_opaque_piece_percent": 33, "daylight_through_a_10_nm_film_percent": 33, "width_of_hyperbolic_range_eV": 0.0, "absorption_of_a_small_sphere_in_water_um2_per_um3": {"400 to 700 nm": 21, "700 to 1350 nm": 4.8}, "mean_interband_ε2_from_800_to_2500_nm": 31}, "ground_state": {"method": "r²SCAN", "program": "dft", "energy_above_hull_meV_per_atom": 65, "magnetic_order": "none"}, "notes_on_the_results": {"notes": ["The free electrons' plasma energy is 6.40 eV (6.1 across c and 7.0 along c). The plasmon is given for light polarised along c, where the crystal conducts best. That polarisation's ε₁ first rises through zero at 4.63 eV, but with an ε₂ of 5.1 that is too damped to count as a plasmon. That polarisation has no plasmon up to 24 eV.", "Up to 8 eV, the mean ε₂ of the transitions between bands has a local peak of 7.9 at 5.0 eV. For light polarised along c, the ε₂ of the transitions between bands is already over 1 at 0.3 eV, the lowest energy that is looked at, so no onset is given.", "At 633 nm, depending on the polarisation, it reflects 63% across c and 55% along c, a contrast of 7 points by the unrounded values.", "Between 0.5 and 5 eV, a small sphere of it in water absorbs with its most prominent peak at 4.44 eV, where its cross-section for each volume is 70 μm² per μm³ and ε is −1.8 + 5.0i for the polarisation that absorbs most. The sphere's plasmon needs ε₁ near −3.5 and a small ε₂.", "From 4.83 eV to 4.97 eV, ε₁ is negative for one polarisation and positive for another, and that is the widest of several such stretches. But to count as hyperbolic it has to be larger in size than ε₂ in both, and no such range is 0.05 eV wide. Within that stretch it comes nearest at 4.89 eV, where ε is 0.53 + 8.2i across c and −0.46 + 7.1i along c."]}, "run_times": {"this_property": ["r²SCAN single point with independent-particle optics (3 atoms, 1,728 k-points, 45 bands, k·p interpolation between the k-points): 67 s on 4 vCPUs (Intel Xeon)."]}}